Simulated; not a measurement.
{"formula": "YAgW2O8", "space_group": "C2/m", "property": "spin–orbit splittings at the band edges", "method": {"name": "r²SCAN with spin–orbit coupling", "program": "dft", "known_error": "In our tests on 11 semiconductors with no atom heavier than tellurium, r²SCAN's split-off energies were typically 5% under the measured ones (in Carrier and Wei, arXiv:cond-mat/0403409), while its gaps are usually too narrow, and its spin splittings have had only one test against measurement (Sakano et al., arXiv:1205.3005)."}, "notes": ["The bands, and so the gap, were made self-consistent with spin–orbit coupling, with no atom moved.", "The crystal has an inversion, which with time reversal keeps every level twofold, so no band's spins are split.", "Coordinates of k are in the reciprocal axes of the conventional cell.", "The remaining notes are on the crystal's structure and ground state.", "r²SCAN puts Cu's and Ag's filled d levels too high, so such a compound's gap is typically 0.8 to 1.5 eV too narrow, and can close."], "caution": "The crystal's structure or ground state is in some doubt; see the notes after the results.", "structure": {"cell": {"a": 9.884, "b": 10.733, "c": 7.217, "beta": 127.24}, "sites": [["Ag", "4i", 0.1841, 0, 0.5166], ["Y", "4g", 0, 0.1941, 0], ["W", "4h", 0, 0.3334, 0.5], ["W", "4i", 0.2933, 0, 0.0301], ["O", "4i", 0.0596, 0, 0.8672], ["O", "4i", 0.4782, 0, 0.662], ["O", "8j", 0.0485, 0.2337, 0.3524], ["O", "8j", 0.1713, 0.3705, 0.0891], ["O", "8j", 0.2254, 0.3754, 0.7538]], "relaxed_in": "r²SCAN", "starting_structure": "a calculated one from the Materials Cloud three-dimensional crystals database, as copied in the data set Massive Atomic Diversity"}, "values": {"r²SCAN_gap_without_the_coupling_eV": 3.33, "r²SCAN_gap_with_the_coupling_eV": 3.23, "valence_top_at": "Γ", "conduction_bottom_at": "near k = (0.33, 0, 0.12)", "valence_spin_splitting_meV": 0, "valence_spin_splitting_coefficient_α_eV_Å": 0, "conduction_spin_splitting_meV": 0, "conduction_spin_splitting_coefficient_α_eV_Å": 0}, "ground_state": {"method": "r²SCAN", "program": "dft", "energy_above_hull_meV_per_atom": 0, "magnetic_order": "none"}, "notes_on_the_results": {"notes": ["Without the coupling, neither edge is a threefold level that lies clear of the other bands, so no split-off energy is given.", "The remaining notes are on the crystal's structure and ground state.", "Learned potentials relaxed some other structures of this formula and put them higher, and DFT didn't calculate them, so one may still be lower."]}, "run_times": {"this_property": ["r²SCAN+SOC single point with band energies (24 atoms, 36 k-points, with a search for the band edges over many further k-points): 22 s on 16 vCPUs (AMD EPYC)."]}}